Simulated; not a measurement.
{"property": "binding of a point defect to a dislocation", "host": "BN", "host_structure": "zinc-blende", "dislocation": "perfect screw dislocation", "burgers_vector": "1/2⟨110⟩, 2.55 Å long", "line": "⟨110⟩", "form": "another bonding, which relaxed from the start 'shuffle set, in the middle of a six-membered ring' (rings as seen along the line)", "defect": "F in place of N", "series": ["Substitutes for N, and its vacancy, at the perfect screw dislocation (glide set) in c-BN, by defect", "F in place of N at the dislocations of c-BN, by dislocation"], "definition": "The defect's energy in the perfect crystal less that at its best place found at the core, each over the same cell without it, so that a positive value means attraction. The defect is defined by the atoms added and removed, and may take any shape. The main value has the Fermi level at the middle of each method's own gap, and on each side the charge that HSE06 makes stable there, among those found. The cores' own bands keep their filling.", "cell": "A periodic cell of 576 atoms, 10.2 Å long along the line, has two straight dislocations of opposite sign. Each lies 13 Å from the nearest other, and the cell was strained to cancel its mean stress, except along the line. They were begun undissociated, and the cell is too small for widely split partials. One dislocation takes the defect.", "method": "Plane-wave PAW DFT in our DFT code, at 0 K, with no vibrations or spin–orbit coupling. Every run has a cutoff of 330 eV (the middle of its fade, and below the program's default for many elements) and Gaussian smearing of 0.01 eV. r²SCAN relaxed the structures, at its own lattice. The values in HSE06 and a dielectric-dependent r²SCAN hybrid (22.4% exact exchange, which is 1/ε∞ in r²SCAN) are single points on those. Each supercell's energy follows our DFT code's search for lower electronic states, magnetic ones included. The reference is a perfect supercell of 576 atoms with the same length along the line. Forces are under 0.02 eV/Å, at the k-point (¼, ¼, ¼). Charged cells have Kumagai and Oba's correction, with r²SCAN's static permittivity (a mean of 6.9), and the two cells are aligned by the potential at the atoms farthest from the cores. A charge counts only where our own test finds its carriers bound to the defect, and not spread through the cell or along a core. A carrier that only a hybrid's own relaxation would trap is missed.", "search": "At the core the learned potential PET-MAD made 53 relaxations, from unlike sites and from random leaps. At each charge of the main search another learned potential relaxed 29 starts. DFT relaxed 10 structures: the lowest of those and some sites picked for their strain or bonding, and at other charges its own lowest and some with a bond opened. The perfect crystal was searched likewise, with 14 in DFT.", "known_errors": "This kind of calculation missed its small check against measurements. In Si, r²SCAN binds neutral O 44% and neutral B 90% more strongly than measured, and neutral Au 53% more weakly, though measurements average over sites. A weaker check of sites, mostly against images of nitride alloys, passed with 9 of 10: in eight cases in GaN, AlN and diamond (four from one experiment) r²SCAN puts the solute on the observed side of the core, as its size alone would, and in GaN it picks the dislocation that gathers more Al, but not the one that gathers more Mg. Binding energies in other hosts, and the charge levels, are unchecked. In 15 repeats, a cell with 1.8 times the atoms changed r²SCAN's binding by 0.025 eV (3%) on average, and by up to 0.08 eV (20%) for a charged dopant in GaAs. In 5, a longer line changed it by 0.016 eV (1%) on average. In 29 random cases, two searches from different seeds, one twice as wide and neither with exchanges of atoms, gave main values within 0.05 eV in 25. For a vacancy and an interstitial in SiC they differed by 0.6 and 0.7 eV (19 and 66%). In 6 cases the energy at some charge differed by over 0.1 eV, so the other charges and the levels are less sure. On 67 bindings in 14 semiconductors, r²SCAN in VASP differed by 0.024 eV (2%) on average, and at most by 0.18 eV (43%), for Cu in InP. That leaves out five in which VASP ended in another spin state, and those in which it gave no value. In 58 tests of r²SCAN, PBEsol and RPBE on small cells, these settings gave forces within 0.5% of those at 600 eV with the default cores.", "charge": {"at_the_core": 0, "in_the_perfect_crystal": 2}, "binding_energy_eV": {"r²SCAN": 3.2, "HSE06": 2.96, "dielectric-dependent r²SCAN hybrid": 2.98}, "agreement": "All find attraction. They span 0.24 eV, or 8% of their mean size.", "by_charge": {"+2": {"r²SCAN at the core": "3 B at 1.63–1.84 Å, 0.0 μB", "r²SCAN in the perfect crystal": "4 B at 1.80–1.84 Å, 0.0 μB", "binding_eV": {"r²SCAN": 1.92, "HSE06": 1.97}}, "+1": {"r²SCAN at the core": "2 B at 1.48–1.66 Å, 1.0 μB", "r²SCAN in the perfect crystal": "4 B at 1.65–2.02 Å, 1.0 μB", "binding_eV": {"r²SCAN": 3.44, "HSE06": 3.52}}, "0": {"r²SCAN at the core": "3 B at 1.57–1.88 Å, 0.0 μB", "r²SCAN in the perfect crystal": "1 B at 1.52 Å, 0.0 μB", "binding_eV": {"r²SCAN": 5.65, "HSE06": 5.83}}, "−1": {"r²SCAN at the core": "not calculated", "r²SCAN in the perfect crystal": "2 B at 1.58–1.60 Å, 1.0 μB, and metastable, as freeing carriers to a band gains 0.38 eV"}, "−2": {"r²SCAN at the core": "changes the other dislocation's bonds, probably by passing carriers to it", "r²SCAN in the perfect crystal": "1 B at 1.35 Å, 0.0 μB, and metastable, as freeing carriers to a band gains 0.45 eV"}}, "charge_levels": {"about": "Transitions between the charges that count, in eV above the perfect crystal's valence edge, so with no shallow, hydrogen-like ones. HSE06 has only the charges that r²SCAN makes stable, or nearly so, in or near its gap, at the core or in the crystal. The core's are given only within the window in which the clean core stays neutral, as judged by the clean array's bands and by opening or forming a bond to trap two carriers, with like trials of one.", "r²SCAN": {"crystal's_gap": 5.0, "in_the_perfect_crystal": {"+2/+1": 3.28, "+1/0": 4.17}, "window": [1.66, 3.68], "at_the_core": {"+2/+1": 1.77, "+1/0": 1.95}, "binding_eV_with_the_Fermi_level_at_the_window's_ends": [1.92, 5.16]}, "HSE06": {"crystal's_gap": 5.79, "in_the_perfect_crystal": {"+2/+1": 3.88, "+1/0": 4.78, "0/−2": 5.78}, "window": [1.71, 4.51], "at_the_core": {"+2/+1": 2.33, "+1/0": 2.47}, "binding_eV_with_the_Fermi_level_at_the_window's_ends": [1.97, 5.56]}}, "by_place": {"about": "r²SCAN's binding at each unlike place that it relaxed, with the charge 0 there and in the perfect crystal. It leaves out 1 where the defect didn't hold that charge or the other dislocation changed, which may be lower.", "columns": ["x from the core's middle (Å)", "y", "the clean site's volume (% over the crystal's)", "nearest atoms", "binding (eV)"], "rows": [[0.6, -0.3, 11.2, "3 B at 1.57–1.88 Å", 5.65], [2.9, -0.4, -1.1, "2 B at 1.52–1.66 Å", 4.88], [2.0, 1.8, 4.9, "2 B at 1.45–1.66 Å", 4.19]]}, "structures_in_r²SCAN": {"about": "Of the main states. Atoms are given in Å from the guest, with z along the line, and at the core y normal to {111}. The crystal's nearest neighbours are 1.56 Å apart. A Löwdin charge depends on its basis, and suits only a comparison of the two places.", "clean_core": {"period_ang": 2.55, "in_5.11_ang_of_line": {"rings_of_3_4_5_or_7_atoms": {}, "atoms_without_their_four_usual_neighbours": {"B bonded to 3 N": 2, "N bonded to 3 B": 2}}, "shortest_and_longest_bonds_ang": {"B–N": [1.35, 1.72]}, "least_and_greatest_bond_angle_deg": [99, 122]}, "at_the_core": {"ang_from_the_core's_middle": 0.7, "clean_site's_Voronoi_volume_percent_over_the_crystal's": 11.2, "clean_site's_neighbours": {"B": 3}, "electron's_potential_energy_at_the_clean_site_over_the_far_atoms'_eV": 1.32, "nearest_atoms": "3 B at 1.57–1.88 Å", "ang_off_its_site": 0.13, "host_atoms_that_moved_over_0.3_bonds": 0, "Lowdin_charge_e": -0.15, "moment_added_to_the_cell_muB": 0.0, "atoms": ["F 0.00 0.00 0.00", "B -1.25 0.80 -0.51", "B 1.46 0.57 0.19", "B -0.12 -1.84 -0.36", "N 2.07 -0.02 -1.13", "N 0.62 -2.11 0.98", "N -0.05 -0.08 2.41", "N 1.24 2.07 0.49", "N -2.48 0.10 0.16", "N -1.07 2.26 -0.29", "N 2.11 -0.02 1.38", "B -1.19 0.64 -2.19", "N -0.05 -0.13 -2.62", "N -1.59 -2.05 -0.63", "B -0.13 -1.55 2.22", "B 1.26 0.47 -2.38", "N 0.65 -2.17 -1.54", "B 0.44 2.66 -0.61", "B -1.16 0.70 2.46"]}, "in_the_perfect_crystal": {"nearest_atoms": "4 B at 1.80–1.84 Å", "ang_off_its_site": 0.02, "host_atoms_that_moved_over_0.3_bonds": 0, "Lowdin_charge_e": -0.21, "moment_added_to_the_cell_muB": 0.0, "charge_correction_eV": 0.66, "atoms": ["F 0.00 0.00 0.00", "B -0.84 0.60 1.48", "B -0.84 0.60 -1.48", "B 1.74 0.60 0.00", "B 0.01 -1.84 0.00", "N -0.73 2.07 1.28", "N -2.19 -0.01 1.28", "N -0.73 2.07 -1.28", "N -2.19 -0.01 -1.28", "N 0.01 0.00 2.55", "N 0.00 0.00 -2.55", "N 1.50 2.07 0.00", "N -1.45 -2.10 0.00", "N 2.22 0.00 1.27", "N 0.74 -2.10 1.27", "N 2.22 0.00 -1.27", "N 0.74 -2.10 -1.27"]}}, "run_times": ["r²SCAN relaxation of the host alone in the dipole's cell, with a search for lower electronic states, in our DFT code (576 atoms): 15 s on one H100.", "a search of a defect's sites and shapes, with the learned potential PET-MAD, 2 runs (576 atoms): 640 to 904 s each on 16 vCPUs (AMD EPYC 9755).", "r²SCAN relaxation of the defect in the dipole's cell, with a search for lower electronic states, in our DFT code, 10 runs (576 atoms): 16 to 82 s each on one H100.", "relaxations with a learned potential, and not DFT, 9 runs (576 atoms): 6 to 22 s each on one shared H100.", "r²SCAN relaxation of the host after the guest has left, in the dipole's cell, with a search for lower electronic states, in our DFT code, 3 runs (576 atoms): 15 to 23 s each on one H100.", "HSE06 single point of the defect in the dipole's cell, with a search for lower electronic states, in our DFT code, 3 runs (576 atoms): 23 to 24 s each on one H100.", "HSE06 single point of the host alone in the dipole's cell, with a search for lower electronic states, in our DFT code (576 atoms): 22 s on one H100.", "r²SCAN relaxation of carriers that the clean core traps, in the dipole's cell, with a search for lower electronic states, in our DFT code, 8 runs (576 atoms): 23 to 86 s each on one H100.", "HSE06 single point of carriers that the clean core traps, in the dipole's cell, with a search for lower electronic states, in our DFT code (576 atoms): 24 s on one H100.", "dielectric-dependent r²SCAN hybrid single point of the defect in the dipole's cell, with a search for lower electronic states, in our DFT code (576 atoms): 29 s on one H100.", "dielectric-dependent r²SCAN hybrid single point of the host alone in the dipole's cell, with a search for lower electronic states, in our DFT code (576 atoms): 36 s on one H100.", "r²SCAN relaxation of the host alone in the perfect supercell, with a search for lower electronic states, in our DFT code (576 atoms): 13 s on one H100.", "r²SCAN relaxation of the defect in the perfect supercell, with a search for lower electronic states, in our DFT code, 14 runs (576 atoms): 15 to 26 s each on one H100.", "HSE06 single point of the defect in the perfect supercell, with a search for lower electronic states, in our DFT code, 4 runs (576 atoms): 23 to 25 s each on one H100.", "HSE06 single point of the host alone in the perfect supercell, with a search for lower electronic states, in our DFT code (576 atoms): 31 s on one H100.", "dielectric-dependent r²SCAN hybrid single point of the defect in the perfect supercell, with a search for lower electronic states, in our DFT code (576 atoms): 28 s on one H100.", "dielectric-dependent r²SCAN hybrid single point of the host alone in the perfect supercell, with a search for lower electronic states, in our DFT code (576 atoms): 41 s on one H100."]}